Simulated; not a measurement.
{"formula": "Fe4OF7", "space_group": "Cm", "property": "electric field gradients and quadrupole couplings", "method": {"name": "r²SCAN+U (U = 2.5 eV on Fe)", "program": "dft", "known_error": "In our tests on 74 crystals, none a known magnet or with a U, 83 quadrupole couplings lay typically 10% from the measured ones, but small ones can be far off, and in four salts with nearly degenerate d orbitals Fe's Mössbauer splittings were mostly 1.6 to 3 times too large."}, "notes": ["The gradients are for atoms at rest. Vzz is the tensor's principal value of largest size. A coupling is the size of eQVzz/h, for the isotope's tabulated quadrupole moment Q (Stone, IAEA, INDC(NDS)-0833, 2021). A site's number counts its element's sites in the structure's order.", "The gradients are those of the magnetic state, whose order, uneven filling of the orbitals or slight distortion can give a site a gradient or an asymmetry that the structure's symmetry forbids. Where it makes a site's atoms differ, the largest is given. An NQR line leaves out the hyperfine field of that order, which would split it.", "The remaining notes are on the crystal's structure and ground state.", "In our tests on five chlorides and bromides, the gap in r²SCAN with a U was up to 1.5 eV too narrow. We have tested no fluoride, whose gap may be several eV too narrow.", "r²SCAN+U can choose the wrong magnetic order, or give one to a crystal that really has none."], "caution": "The crystal's structure or ground state is in some doubt; see the notes after the results.", "structure": {"cell": {"a": 9.497, "b": 6.361, "c": 10.515, "beta": 114.6}, "sites": [["Fe", "2a", 0, 0, 0], ["Fe", "2a", 0.2376, 0, 0.5123], ["Fe", "2a", 0.4843, 0, 0.0168], ["Fe", "2a", 0.7475, 0, 0.4999], ["Fe", "4b", 0.1122, 0.2429, 0.7695], ["Fe", "4b", 0.3621, 0.2621, 0.2681], ["O", "2a", 0.0723, 0, 0.8645], ["O", "2a", 0.8169, 0, 0.3616], ["F", "2a", 0.1704, 0, 0.6627], ["F", "2a", 0.3087, 0, 0.3628], ["F", "2a", 0.4109, 0, 0.1703], ["F", "2a", 0.5533, 0, 0.8633], ["F", "2a", 0.6591, 0, 0.6654], ["F", "2a", 0.9252, 0, 0.1574], ["F", "4b", 0.095, 0.2694, 0.4203], ["F", "4b", 0.1333, 0.24, 0.1085], ["F", "4b", 0.3461, 0.2678, 0.9208], ["F", "4b", 0.3805, 0.2655, 0.6093]], "relaxed_in": "r²SCAN+U (U = 2.5 eV on Fe)", "starting_structure": "a calculated one from the Alexandria database"}, "values": {"sites": {"Fe1": {"Vzz_1e21_V_per_m2": -10.4, "asymmetry": 0.26}, "Fe2": {"Vzz_1e21_V_per_m2": 13.2, "asymmetry": 0.39}, "Fe3": {"Vzz_1e21_V_per_m2": 16.0, "asymmetry": 0.33}, "Fe4": {"Vzz_1e21_V_per_m2": -6.52, "asymmetry": 0.4}, "Fe5": {"Vzz_1e21_V_per_m2": 15.7, "asymmetry": 0.04}, "Fe6": {"Vzz_1e21_V_per_m2": 15.7, "asymmetry": 0.02}, "O1": {"Vzz_1e21_V_per_m2": -3.72, "asymmetry": 0.31, "Vzz_axis": "at 89° to its shortest bond (to Fe)", "isotope": "17O", "quadrupole_coupling_size_MHz": 2.3, "highest_NQR_line_MHz": 0.679}, "O2": {"Vzz_1e21_V_per_m2": -3.96, "asymmetry": 0.63, "Vzz_axis": "at 90° to its shortest bond (to Fe)", "isotope": "17O", "quadrupole_coupling_size_MHz": 2.45, "highest_NQR_line_MHz": 0.69}, "F1": {"Vzz_1e21_V_per_m2": -7.29, "asymmetry": 0.59}, "F2": {"Vzz_1e21_V_per_m2": -7.51, "asymmetry": 0.48}, "F3": {"Vzz_1e21_V_per_m2": -7.01, "asymmetry": 0.33}, "F4": {"Vzz_1e21_V_per_m2": -7.56, "asymmetry": 0.58}, "F5": {"Vzz_1e21_V_per_m2": -7.07, "asymmetry": 0.39}, "F6": {"Vzz_1e21_V_per_m2": -7.81, "asymmetry": 0.75}, "F7": {"Vzz_1e21_V_per_m2": -7.37, "asymmetry": 0.61}, "F8": {"Vzz_1e21_V_per_m2": -7.63, "asymmetry": 0.42}, "F9": {"Vzz_1e21_V_per_m2": -7.5, "asymmetry": 0.45}, "F10": {"Vzz_1e21_V_per_m2": -7.36, "asymmetry": 0.55}}}, "ground_state": {"method": "r²SCAN+U", "program": "dft", "energy_above_hull_meV_per_atom": 32, "magnetic_order": "ferrimagnetic"}, "notes_on_the_results": {"notes": ["By Löwdin's projections, O1's p orbital along the axis of Vzz holds 1.80 electrons, and the two across it 1.71 each on average; O2's p orbital along the axis of Vzz holds 1.80 electrons, and the two across it 1.70 each on average. These counts move charge from anions to cations, so they compare only between sites with like neighbours, and to about 0.03 electron. In our tests an imbalance of under 0.2 electron followed the gradient poorly.", "The remaining notes are on the crystal's structure and ground state.", "The electrons with a U may settle in several states, and this is the lowest that a search found in this cell."]}, "run_times": {"this_property": ["r²SCAN+U single point with electric field gradients (24 atoms, 144 k-points, spin-polarised): 89 s on 16 vCPUs (AMD EPYC).", "r²SCAN+U single point (24 atoms, 144 k-points, spin-polarised): 2.3 min on 16 vCPUs (AMD EPYC).", "Together these used 61 vCPU-minutes."]}}